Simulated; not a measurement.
{"film": "amorphous Ta₂O₅", "gas": "HF", "bond": "Ta–O", "reaction": "Ta–O + HF → Ta–F + H–O", "method": "Plane-wave PAW DFT in VASP 6.6.1, at Γ, in fixed periodic cells with one molecule and no spin. The learned potential PET-MAD, with D3(BJ), proposed paths from each bond's roomiest sides, chose the bonds that DFT repeats, and chose the optimiser's steps. r²SCAN+rVV10 converged every minimum and saddle on its own forces at 400 eV, and relaxed down both sides of each saddle. Vibrations, and the energies that an outcome or a doubt quotes, are also at those settings. The other energies are single points at those structures, at 600 eV and with harder PAW datasets for most non-metals, in r²SCAN+rVV10, r²SCAN, rev-vdW-DF2 and PBE0-D3(BJ), of which the last three may prefer other structures. The top and the products were also tried as a triplet and with opposed spins, in r²SCAN+rVV10.", "cells": "The film is modelled by 6 periodic cells, with no surface, which were chosen from 8 for a low energy and a wide gap. First the learned potential PET-MAD-S 1.6 quenched them from the melt at a median of about 70 K/ps, with springs to keep hot anions from pairing. r²SCAN, in an earlier build of our DFT code, then aged each by keeping whichever of over 100 local disturbances lowered it, and r²SCAN+rVV10 relaxed it to zero stress. This record uses 3 of them, with their atoms relaxed again in VASP.", "atoms_in_a_cell": {"O": 75, "Ta": 30}, "check_against_measurements": "These reactions missed our check against the literature, which is thin, and covers only H₂O and H₂ at Si–O, Ge–O, Si–Si and Si–N. With zero-point energies, r²SCAN+rVV10's lowest energies of reaction were 0.5 to 1.6 eV under four measured enthalpies, in silica, a sodium silicate and amorphous silicon, with one sign right. That mean error of 1.1 eV, or 530% of their size, misses both our first mark of 35% and the looser 0.3 eV that replaced it. Looking afterwards, we found each measured value between our lowest and typical ones, so these quickly made cells' most strained bonds are probably weaker than those that such measurements see. Only two of three measured orders were right, as H₂ came out harder to free from silicon than from its nitride. Two barriers met their mark of 25% on average, which says little: H₂'s release from silicon was 36% too high, and SiO₂'s typical barrier for H₂O matched a value that a model only extrapolates from the growth of cracks.", "known_errors": "In 14 such reactions of small molecules, all four functionals put the top too low against CCSD(T), by 0.16 to 0.23 eV on average (12 to 18%). So their agreement doesn't bound the error, and a rate may be 10³ to 10⁴ times too high at 25 °C, though tunnelling would raise the true one. Their energies of reaction were 0.03 to 0.05 eV off (4 to 8%). At 26 bonds in films, none of them a sulphide or selenide, our second DFT code agreed in r²SCAN+rVV10 to about 0.01 eV (1 to 2%). So did a 2×2×2 mesh, but for In₂O₃ and silicon's Si–Si, where it was 0.05 to 0.08 eV higher (3 to 13%). The search can miss the molecule's lowest pose near a bond, which leaves a barrier too low. The rest is by the learned potential. In a cell twice as wide, tops moved by 0.05 eV on average (3%) and products by 0.08 eV (13%), mostly down. The choice of random bonds leaves a typical value unsure by about 0.2 eV (11% of a top, and 27% of an energy of reaction), and a lowest value depends on these cells' few most strained bonds. The search is less sure in a film with a metal. In three of six such cases, twice the effort found a top or products 0.3 to 0.4 eV lower (about half the lowest values' mean size). It moved medians by up to 0.4 eV (45% of their mean size) for H₂O, and by up to 1.9 eV (160%) for HBr in Al₂O₃, so a large molecule's typical values in a dense film mean little.", "definitions": "The molecule H–Y splits across one of the film's bonds M–X, to give M–Y and X–H. Here M is Ta, X is O, and Y is the molecule's F. At a metal, Y usually ends among several cations, of which M is only one and needn't be the nearest, so a film's different bonds can give much the same products. Energies over the free gas include the strain of making room in a cell of fixed volume, which a surface would spare, and which can outweigh the bonds' own energies in a dense film or for a large molecule. The molecule reacts alone, inside the film. A second molecule, a surface, a charge or a radical can lower the barrier greatly. Other reactions, as where H goes to an atom that isn't bonded to M, weren't searched, and may be easier or end lower. These products too may lie lower once they have moved further apart. The top is the path's highest saddle, and the barrier counts from the lowest minimum found before it, which is usually the intact molecule near the bond or bound to M. Its way through the film to that minimum isn't included, and may be the slower step. The potential also proposed other forms of the molecule and of the products near the path's two ends, and the ways between those and the path weren't followed. The energy of reaction is that of the products' lowest form found. Where the film relaxed lower once the gas was taken away, energies count from that. Rates are for one bond, by harmonic transition-state theory, with no tunnelling or back reaction. Only the molecule, M, X and X's own H vibrate, none more softly than 60 cm⁻¹. A prefactor goes with the barrier as given, and so holds the zero-point term. The rate at 1 bar is the rate once there times the chance that a molecule is there, in equilibrium with an ideal gas, and free energies have each gas at 1 bar. The film needn't last at these temperatures.", "search": "The cells have 522 such bonds. The potential searched 24 at random, and 24 more whose tops or products were their cell's lowest in a quicker look at the rest. At the random ones it found the molecule splitting at another bond first at 10, a saddle at 8, products that didn't last at 3, no path at 2 and the molecule falling apart once it was put there at 1. Those counts aren't DFT's.", "summary_eV": {"the lowest top over the free gas": {"r²SCAN+rVV10": -0.42, "r²SCAN": -0.2, "rev-vdW-DF2": -0.24, "PBE0-D3(BJ)": -0.18, "note": "Of the 6 bonds studied, the molecule splits at another bond first at 2. By the potential, the molecule splits at another bond first at 10 of 24 random bonds, so it may have easier ways to react. M and X stay bonded."}, "the barrier at the bond with the lowest top": {"r²SCAN+rVV10": 0.02, "r²SCAN": 0.02, "rev-vdW-DF2": 0.04, "PBE0-D3(BJ)": 0.04, "note": "Of the 6 bonds studied, the molecule splits at another bond first at 2. By the potential, the molecule splits at another bond first at 10 of 24 random bonds, so it may have easier ways to react. M and X stay bonded."}, "the lowest energy of reaction": {"r²SCAN+rVV10": -1.42, "r²SCAN": -1.2, "rev-vdW-DF2": -1.13, "PBE0-D3(BJ)": -1.14, "note": "M and X stay bonded."}, "a typical top over the free gas": {"r²SCAN+rVV10": 1.3, "r²SCAN": 1.52, "rev-vdW-DF2": 1.46, "PBE0-D3(BJ)": 1.56, "note": "It's over 2 bonds. The potential found a path of this reaction's own at only 9 of 24 random bonds. Of the 3 typical bonds studied, the molecule splits at another bond first at 1. M and X stay bonded at 2 of them. A doubt at one of them: The path's own end is only 0.08 eV under its top, so the way on to the products' lowest form may pass higher. A doubt at one of them: The path's own end is only 0.13 eV under its top, so the way on to the products' lowest form may pass higher."}, "a typical barrier": {"note": "None is given at a metal, where it would mostly measure dragging a bound molecule from another cation to a crowded bond."}, "a typical energy of reaction": {"r²SCAN+rVV10": 0.23, "r²SCAN": 0.46, "rev-vdW-DF2": 0.41, "PBE0-D3(BJ)": 0.55, "note": "It's over 3 bonds. The potential found a path of this reaction's own at only 9 of 24 random bonds. M and X stay bonded at 3 of them."}}, "methods_agree_on": {"the sign of the lowest energy of reaction": true, "the sign of a typical energy of reaction": true, "the order of the bonds' tops": true, "the order of their energies of reaction": true}, "bonds": [{"cell": 1, "atoms_M_and_X": [87, 46], "chosen_for": "a low top", "outcome": "The path has one saddle. The barrier counts from another minimum of the molecule's, which lies 0.15 eV under the path's start. M and X stay bonded in the products.", "over_the_free_gas_and_the_bare_film_eV": {"before the top": {"r²SCAN+rVV10": -0.7, "r²SCAN": -0.49, "rev-vdW-DF2": -0.53, "PBE0-D3(BJ)": -0.49}, "top": {"r²SCAN+rVV10": -0.26, "r²SCAN": -0.05, "rev-vdW-DF2": -0.09, "PBE0-D3(BJ)": -0.04}, "products": {"r²SCAN+rVV10": -0.69, "r²SCAN": -0.48, "rev-vdW-DF2": -0.47, "PBE0-D3(BJ)": -0.46}}, "barrier_eV": {"r²SCAN+rVV10": 0.44, "r²SCAN": 0.44, "rev-vdW-DF2": 0.44, "PBE0-D3(BJ)": 0.45}, "r²SCAN+rVV10": {"zero-point_energies_to_add_eV": {"before the top": 0.05, "top": 0.0, "products": 0.12}, "top's_imaginary_wavenumber_with_the_rest_of_the_film_held_per_cm": 332, "bare_film": {"M's_neighbours_Å": "O 1.85, O 1.86, O 1.97, O 1.99, O 2.01", "X's_neighbours_Å": "Ta 2.01, Ta 2.04, Ta 2.11", "angles_at_X_from_M_degrees": [100, 141], "distances_Å": {"M–X": 2.01}, "Bader_charges": {"M": 2.91, "X": -1.26}, "gap_at_Γ_eV": {"r²SCAN+rVV10": 3.7, "PBE0-D3(BJ)": 5.52}}, "before the top": {"distances_Å": {"M–X": 2.0, "M–Y": 2.38, "Y–H": 1.01, "X–H": 3.39}, "Bader_charges": {"M": 2.97, "X": -1.25, "Y": -0.8, "H": 0.75}, "Y's_neighbours_Å": "H 1.01, Ta 2.38", "gap_at_Γ_eV": {"r²SCAN+rVV10": 3.74, "PBE0-D3(BJ)": 5.55}}, "top": {"distances_Å": {"M–X": 2.16, "M–Y": 2.22, "Y–H": 1.12, "X–H": 1.26}, "Bader_charges": {"M": 2.96, "X": -1.31, "Y": -0.74, "H": 0.69}, "gap_at_Γ_eV": {"r²SCAN+rVV10": 3.73, "PBE0-D3(BJ)": 5.55}}, "products": {"distances_Å": {"M–X": 2.22, "M–Y": 1.93, "Y–H": 1.95, "X–H": 0.98}, "Bader_charges": {"M": 3.01, "X": -1.33, "Y": -0.69, "H": 0.67}, "Y's_neighbours_Å": "Ta 1.93", "gap_at_Γ_eV": {"r²SCAN+rVV10": 3.74, "PBE0-D3(BJ)": 5.55}}, "atoms_about_M_at_the_top_Å": "Ta(M) 0.00 0.00 0.00; O 0.45 1.37 -1.18; O -0.83 -1.18 -1.21; O -1.40 0.89 1.01; O 0.16 -1.25 1.52; O(X) 1.82 -1.11 -0.30; F(Y) 1.86 0.77 0.93; H(H) 2.23 -0.12 0.37; Ta 1.44 -2.62 1.25; O 0.22 1.29 3.16; O 1.18 -2.98 -2.08; Ta 2.86 -2.07 -1.81; O 1.27 3.34 1.87; O 2.29 -0.95 -3.23; O 2.52 -2.03 2.64; O 3.03 -3.25 0.17; O 4.34 -0.96 -1.42", "rates": {"25 °C": {"log10_prefactor_per_s": 13.4, "log10_rate_once_there_per_s": 5.9, "log10_rate_at_1_bar_per_s": 5.9, "its_range_over_the_methods": [5.7, 6.0], "free_energy_of_reaction_eV": -0.15}, "400 °C": {"log10_prefactor_per_s": 13.0, "log10_rate_once_there_per_s": 9.7, "log10_rate_at_1_bar_per_s": 7.3, "its_range_over_the_methods": [5.7, 7.3], "free_energy_of_reaction_eV": 0.42}, "900 °C": {"log10_prefactor_per_s": 12.9, "log10_rate_once_there_per_s": 11.0, "log10_rate_at_1_bar_per_s": 6.5, "its_range_over_the_methods": [5.6, 6.5], "free_energy_of_reaction_eV": 1.16}}}}, {"cell": 2, "atoms_M_and_X": [76, 23], "chosen_for": "a low top", "outcome": "The path has one saddle. The molecule rests on another atom than M, and the barrier includes its move from there, where it may split more easily. With the final settings and zero-point energies next to no barrier is left, so it has no rate. M and X stay bonded in the products.", "over_the_free_gas_and_the_bare_film_eV": {"before the top": {"r²SCAN+rVV10": -0.44, "r²SCAN": -0.22, "rev-vdW-DF2": -0.28, "PBE0-D3(BJ)": -0.22}, "top": {"r²SCAN+rVV10": -0.42, "r²SCAN": -0.2, "rev-vdW-DF2": -0.24, "PBE0-D3(BJ)": -0.18}, "products": {"r²SCAN+rVV10": -0.91, "r²SCAN": -0.68, "rev-vdW-DF2": -0.73, "PBE0-D3(BJ)": -0.57}}, "barrier_eV": {"r²SCAN+rVV10": 0.02, "r²SCAN": 0.02, "rev-vdW-DF2": 0.04, "PBE0-D3(BJ)": 0.04}, "r²SCAN+rVV10": {"zero-point_energies_to_add_eV": {"before the top": 0.07, "top": 0.05, "products": 0.1}, "top's_imaginary_wavenumber_with_the_rest_of_the_film_held_per_cm": 335, "bare_film": {"M's_neighbours_Å": "O 1.85, O 1.86, O 1.90, O 1.94, O 2.06", "X's_neighbours_Å": "Ta 1.82, Ta 2.06", "angles_at_X_from_M_degrees": [139], "distances_Å": {"M–X": 2.06}, "Bader_charges": {"M": 2.92, "X": -1.13}, "gap_at_Γ_eV": {"r²SCAN+rVV10": 3.69, "PBE0-D3(BJ)": 5.52}}, "before the top": {"distances_Å": {"M–X": 2.07, "M–Y": 2.99, "Y–H": 0.99, "X–H": 2.48}, "Bader_charges": {"M": 2.92, "X": -1.14, "Y": -0.79, "H": 0.76}, "Y's_neighbours_Å": "H 0.99, Ta 2.46", "other_bonds_changed": {"made": {"Ta–F(Y)": 1}}, "gap_at_Γ_eV": {"r²SCAN+rVV10": 3.69, "PBE0-D3(BJ)": 5.52}}, "top": {"distances_Å": {"M–X": 2.11, "M–Y": 3.01, "Y–H": 0.96, "X–H": 2.04}, "Bader_charges": {"M": 2.92, "X": -1.17, "Y": -0.8, "H": 0.78}, "gap_at_Γ_eV": {"r²SCAN+rVV10": 3.69, "PBE0-D3(BJ)": 5.52}}, "products": {"distances_Å": {"M–X": 2.32, "M–Y": 2.31, "Y–H": 1.9, "X–H": 0.98}, "Bader_charges": {"M": 2.91, "X": -1.26, "Y": -0.75, "H": 0.68}, "Y's_neighbours_Å": "Ta 2.08, Ta 2.31", "other_bonds_changed": {"made": {"O–Ta": 1, "Ta–F(Y)": 1}}, "gap_at_Γ_eV": {"r²SCAN+rVV10": 3.67, "PBE0-D3(BJ)": 5.5}}, "atoms_about_M_at_the_top_Å": "Ta(M) 0.00 0.00 0.00; O -0.71 1.70 0.14; O 0.89 -0.68 1.48; O 1.62 0.62 -0.75; O -0.19 -1.31 -1.44; O(X) -1.75 -0.94 0.71; F(Y) -2.73 0.61 -1.10; H(H) -3.07 0.27 -0.28; O -0.90 2.08 -2.47; O -0.38 -3.26 0.93; Ta -1.77 2.94 -1.00; Ta -2.25 -2.57 1.38; O -1.78 -0.09 -3.68; O -3.10 -1.91 -1.91; O -4.33 1.09 1.18; O -3.18 -1.54 3.01; O -3.85 2.84 -1.09; O -3.88 1.84 -3.54", "rates": {"25 °C": {"free_energy_of_reaction_eV": -0.39}, "400 °C": {"free_energy_of_reaction_eV": 0.18}, "900 °C": {"free_energy_of_reaction_eV": 0.91}}}}, {"cell": 2, "atoms_M_and_X": [98, 75], "chosen_for": "being typical", "outcome": "By DFT, the molecule splits at another bond first, so only these products are given, as DFT relaxed them from the potential's. M and X stay bonded in the products.", "over_the_free_gas_and_the_bare_film_eV": {"products": {"r²SCAN+rVV10": 0.39, "r²SCAN": 0.63, "rev-vdW-DF2": 0.54, "PBE0-D3(BJ)": 0.65}}, "r²SCAN+rVV10": {"zero-point_energies_to_add_eV": {"products": 0.13}, "bare_film": {"M's_neighbours_Å": "O 1.84, O 1.90, O 1.95, O 2.04, O 2.07, O 2.20", "X's_neighbours_Å": "Ta 1.90, Ta 2.09, Ta 2.56", "angles_at_X_from_M_degrees": [125, 140], "distances_Å": {"M–X": 1.9}, "Bader_charges": {"M": 2.97, "X": -1.21}, "gap_at_Γ_eV": {"r²SCAN+rVV10": 3.69, "PBE0-D3(BJ)": 5.52}}, "products": {"distances_Å": {"M–X": 2.4, "M–Y": 1.99, "Y–H": 1.67, "X–H": 0.98}, "Bader_charges": {"M": 3.0, "X": -1.31, "Y": -0.71, "H": 0.68}, "Y's_neighbours_Å": "Ta 1.99", "gap_at_Γ_eV": {"r²SCAN+rVV10": 3.59, "PBE0-D3(BJ)": 5.41}}, "atoms_about_M_in_the_products_Å": "Ta(M) 0.00 0.00 0.00; O 1.49 1.04 0.10; O -0.31 0.49 1.85; F(Y) -0.36 1.30 -1.47; O -0.10 -1.08 -1.78; O -0.84 -1.75 0.81; O 1.57 -1.44 -0.10; O(X) -2.13 1.09 -0.06; H(H) -1.71 1.78 -0.61; O 1.97 0.16 -2.44; O -2.63 -1.64 -1.00; Ta -3.44 0.02 -1.45; O 1.39 3.42 -1.66; O -2.65 1.81 2.58; O -2.91 1.59 -2.52; O -4.17 0.08 0.45; Ta -3.80 1.99 1.07; O -2.45 3.76 0.60; O -4.42 2.35 -0.79", "rates": {"25 °C": {"free_energy_of_reaction_eV": 0.95}, "400 °C": {"free_energy_of_reaction_eV": 1.55}, "900 °C": {"free_energy_of_reaction_eV": 2.33}}}}, {"cell": 2, "atoms_M_and_X": [103, 10], "chosen_for": "being typical", "outcome": "The path has one saddle. The products' lowest form is 1.28 eV under the path's own end. M and X stay bonded in the products.", "over_the_free_gas_and_the_bare_film_eV": {"before the top": {"r²SCAN+rVV10": -0.17, "r²SCAN": 0.06, "rev-vdW-DF2": 0.0, "PBE0-D3(BJ)": 0.04}, "top": {"r²SCAN+rVV10": 1.29, "r²SCAN": 1.52, "rev-vdW-DF2": 1.42, "PBE0-D3(BJ)": 1.54}, "products": {"r²SCAN+rVV10": -0.07, "r²SCAN": 0.15, "rev-vdW-DF2": 0.18, "PBE0-D3(BJ)": 0.2}}, "barrier_eV": {"r²SCAN+rVV10": 1.46, "r²SCAN": 1.46, "rev-vdW-DF2": 1.42, "PBE0-D3(BJ)": 1.5}, "r²SCAN+rVV10": {"zero-point_energies_to_add_eV": {"before the top": 0.08, "top": 0.04, "products": 0.14}, "top's_imaginary_wavenumber_with_the_rest_of_the_film_held_per_cm": 242, "bare_film": {"M's_neighbours_Å": "O 1.84, O 1.87, O 1.96, O 1.99, O 2.08, O 2.43", "X's_neighbours_Å": "Ta 1.84, Ta 1.98", "angles_at_X_from_M_degrees": [145], "distances_Å": {"M–X": 1.84}, "Bader_charges": {"M": 2.94, "X": -1.14}, "gap_at_Γ_eV": {"r²SCAN+rVV10": 3.69, "PBE0-D3(BJ)": 5.52}}, "before the top": {"distances_Å": {"M–X": 1.87, "M–Y": 3.62, "Y–H": 0.95, "X–H": 1.69}, "Bader_charges": {"M": 2.94, "X": -1.19, "Y": -0.79, "H": 0.75}, "Y's_neighbours_Å": "H 0.95", "gap_at_Γ_eV": {"r²SCAN+rVV10": 3.69, "PBE0-D3(BJ)": 5.52}}, "top": {"distances_Å": {"M–X": 1.99, "M–Y": 2.22, "Y–H": 1.24, "X–H": 1.11}, "Bader_charges": {"M": 2.95, "X": -1.23, "Y": -0.73, "H": 0.68}, "other_bonds_changed": {"parted": {"O–Ta(M)": 1}}, "gap_at_Γ_eV": {"r²SCAN+rVV10": 3.67, "PBE0-D3(BJ)": 5.5}}, "products": {"distances_Å": {"M–X": 2.13, "M–Y": 1.95, "Y–H": 3.08, "X–H": 0.99}, "Bader_charges": {"M": 3.01, "X": -1.27, "Y": -0.7, "H": 0.66}, "Y's_neighbours_Å": "Ta 1.95, Ta 2.21", "other_bonds_changed": {"made": {"Ta–F(Y)": 1}}, "gap_at_Γ_eV": {"r²SCAN+rVV10": 3.52, "PBE0-D3(BJ)": 5.36}}, "atoms_about_M_at_the_top_Å": "Ta(M) 0.00 0.00 0.00; O 0.34 1.20 1.35; O -1.54 1.19 -0.34; O 1.97 -0.19 -0.17; O(X) -1.27 -1.14 1.02; O 0.12 0.11 -2.11; F(Y) 0.83 -1.63 1.26; H(H) -0.39 -1.62 1.49; O 1.21 2.45 -0.81; O 1.05 -2.64 -1.20; O -2.89 -1.30 -0.88; O 2.02 -0.02 2.83; Ta -2.42 -2.71 0.53; O -0.68 -3.84 0.69; O -2.74 0.21 2.93; O -0.33 -1.76 3.80; O 3.47 -2.02 1.45; O -4.06 -1.30 1.27; O -2.22 -3.37 2.40", "rates": {"25 °C": {"log10_prefactor_per_s": 12.9, "log10_rate_once_there_per_s": -11.8, "log10_rate_at_1_bar_per_s": -17.0, "its_range_over_the_methods": [-21.3, -17.0], "free_energy_of_reaction_eV": 0.49}, "400 °C": {"log10_prefactor_per_s": 12.4, "log10_rate_once_there_per_s": 1.5, "log10_rate_at_1_bar_per_s": -4.9, "its_range_over_the_methods": [-6.8, -4.9], "free_energy_of_reaction_eV": 1.12}, "900 °C": {"log10_prefactor_per_s": 12.2, "log10_rate_once_there_per_s": 5.9, "log10_rate_at_1_bar_per_s": -0.7, "its_range_over_the_methods": [-1.8, -0.7], "free_energy_of_reaction_eV": 1.92}}}, "doubts": ["Some of these results are doubtful; see the notes after them."], "notes_on_the_results": {"doubts": ["The path's own end is only 0.08 eV under its top, so the way on to the products' lowest form may pass higher."]}}, {"cell": 3, "atoms_M_and_X": [91, 52], "chosen_for": "being typical", "outcome": "The path has one saddle. The products' lowest form is 0.82 eV under the path's own end. M and X stay bonded in the products.", "over_the_free_gas_and_the_bare_film_eV": {"before the top": {"r²SCAN+rVV10": -0.29, "r²SCAN": -0.08, "rev-vdW-DF2": -0.1, "PBE0-D3(BJ)": -0.11}, "top": {"r²SCAN+rVV10": 1.31, "r²SCAN": 1.52, "rev-vdW-DF2": 1.49, "PBE0-D3(BJ)": 1.58}, "products": {"r²SCAN+rVV10": 0.37, "r²SCAN": 0.6, "rev-vdW-DF2": 0.5, "PBE0-D3(BJ)": 0.79}}, "barrier_eV": {"r²SCAN+rVV10": 1.61, "r²SCAN": 1.6, "rev-vdW-DF2": 1.59, "PBE0-D3(BJ)": 1.69}, "r²SCAN+rVV10": {"zero-point_energies_to_add_eV": {"before the top": 0.08, "top": -0.01, "products": 0.12}, "top's_imaginary_wavenumber_with_the_rest_of_the_film_held_per_cm": 235, "bare_film": {"M's_neighbours_Å": "O 1.82, O 1.96, O 2.00, O 2.02, O 2.07, O 2.10", "X's_neighbours_Å": "Ta 2.04, Ta 2.07, Ta 2.08", "angles_at_X_from_M_degrees": [106, 106], "distances_Å": {"M–X": 2.07}, "Bader_charges": {"M": 2.95, "X": -1.24}, "gap_at_Γ_eV": {"r²SCAN+rVV10": 3.66, "PBE0-D3(BJ)": 5.48}}, "before the top": {"distances_Å": {"M–X": 2.07, "M–Y": 3.38, "Y–H": 0.98, "X–H": 2.62}, "Bader_charges": {"M": 2.96, "X": -1.24, "Y": -0.81, "H": 0.75}, "Y's_neighbours_Å": "H 0.98", "gap_at_Γ_eV": {"r²SCAN+rVV10": 3.66, "PBE0-D3(BJ)": 5.47}}, "top": {"distances_Å": {"M–X": 2.09, "M–Y": 2.09, "Y–H": 2.59, "X–H": 1.17}, "Bader_charges": {"M": 2.98, "X": -1.27, "Y": -0.76, "H": 0.63}, "other_bonds_changed": {"made": {"Ta–F(Y)": 1}, "parted": {"O–Ta": 1}}, "gap_at_Γ_eV": {"r²SCAN+rVV10": 3.65, "PBE0-D3(BJ)": 5.46}}, "products": {"distances_Å": {"M–X": 2.35, "M–Y": 2.15, "Y–H": 4.74, "X–H": 0.99}, "Bader_charges": {"M": 2.96, "X": -1.31, "Y": -0.78, "H": 0.65}, "Y's_neighbours_Å": "Ta 2.15, Ta 2.20, Ta 2.39", "other_bonds_changed": {"made": {"Ta–F(Y)": 2}}, "gap_at_Γ_eV": {"r²SCAN+rVV10": 3.61, "PBE0-D3(BJ)": 5.41}}, "atoms_about_M_at_the_top_Å": "Ta(M) 0.00 0.00 0.00; O -1.12 -1.30 -0.54; O -1.13 0.75 1.48; O -1.01 1.60 -0.82; O 1.29 0.68 -1.49; O(X) 1.69 0.77 0.96; F(Y) 1.42 -1.50 -0.35; O 0.41 -1.20 1.86; H(H) 2.49 0.06 1.42; Ta 2.74 1.88 -0.44; Ta 1.16 0.09 3.19; Ta 2.27 -0.36 -2.96; O 3.03 -0.46 2.41; O 1.47 -3.54 0.82; O 2.38 -2.12 -2.36; O 0.09 -3.71 -1.59; Ta 1.99 -3.53 -1.04; O 2.76 3.01 1.20; O 4.38 1.06 0.83; Ta 4.80 0.25 2.61", "rates": {"25 °C": {"log10_prefactor_per_s": 14.1, "log10_rate_once_there_per_s": -13.1, "log10_rate_at_1_bar_per_s": -16.4, "its_range_over_the_methods": [-20.9, -16.4], "free_energy_of_reaction_eV": 0.92}, "400 °C": {"log10_prefactor_per_s": 13.2, "log10_rate_once_there_per_s": 1.2, "log10_rate_at_1_bar_per_s": -4.4, "its_range_over_the_methods": [-6.5, -4.4], "free_energy_of_reaction_eV": 1.51}, "900 °C": {"log10_prefactor_per_s": 13.0, "log10_rate_once_there_per_s": 6.1, "log10_rate_at_1_bar_per_s": -0.2, "its_range_over_the_methods": [-1.4, -0.2], "free_energy_of_reaction_eV": 2.29}}}, "doubts": ["Some of these results are doubtful; see the notes after them."], "notes_on_the_results": {"doubts": ["The path's own end is only 0.13 eV under its top, so the way on to the products' lowest form may pass higher."]}}, {"cell": 3, "atoms_M_and_X": [99, 6], "chosen_for": "low products", "outcome": "By the potential, the molecule splits at another bond first, so only these products are given, as DFT relaxed them from the potential's. M and X stay bonded in the products.", "over_the_free_gas_and_the_bare_film_eV": {"products": {"r²SCAN+rVV10": -1.42, "r²SCAN": -1.2, "rev-vdW-DF2": -1.13, "PBE0-D3(BJ)": -1.14}}, "r²SCAN+rVV10": {"zero-point_energies_to_add_eV": {"products": 0.11}, "bare_film": {"M's_neighbours_Å": "O 1.89, O 1.94, O 1.96, O 2.04, O 2.04, O 2.08", "X's_neighbours_Å": "Ta 1.89, Ta 2.01", "angles_at_X_from_M_degrees": [151], "distances_Å": {"M–X": 1.89}, "Bader_charges": {"M": 2.96, "X": -1.18}, "gap_at_Γ_eV": {"r²SCAN+rVV10": 3.66, "PBE0-D3(BJ)": 5.48}}, "products": {"distances_Å": {"M–X": 2.07, "M–Y": 2.06, "Y–H": 2.94, "X–H": 1.0}, "Bader_charges": {"M": 3.0, "X": -1.32, "Y": -0.77, "H": 0.66}, "Y's_neighbours_Å": "Ta 2.06, Ta 2.32", "other_bonds_changed": {"made": {"Ta–F(Y)": 1}}, "gap_at_Γ_eV": {"r²SCAN+rVV10": 3.66, "PBE0-D3(BJ)": 5.47}}, "atoms_about_M_in_the_products_Å": "Ta(M) 0.00 0.00 0.00; O 1.83 -0.55 -0.29; O 0.16 -1.70 0.97; O -0.94 -1.26 -1.23; O -1.31 0.16 1.52; F(Y) -1.47 1.33 -0.58; O(X) 0.82 1.72 0.81; O 0.37 0.57 -2.04; H(H) 1.25 2.21 0.06; Ta -1.21 -0.20 -3.02; Ta -2.49 1.87 1.44; O 1.67 2.69 -1.59; O -1.02 2.72 2.32; O -3.04 -0.27 -2.42; O -3.84 0.78 0.43; Ta 0.82 2.62 2.86; O 3.66 1.46 0.79; O -2.78 3.31 0.32; O 2.57 3.17 2.35", "rates": {"25 °C": {"free_energy_of_reaction_eV": -0.88}, "400 °C": {"free_energy_of_reaction_eV": -0.29}, "900 °C": {"free_energy_of_reaction_eV": 0.49}}}}], "run_times": ["r²SCAN+rVV10 relaxation of the film alone, in VASP, 3 runs (105 atoms): 464 to 549 s each on 16 vCPUs (AMD EPYC).", "a search for the reaction's paths with the learned potential PET-MAD and D3(BJ), 3 runs (107 atoms): 6,783 to 9,192 s each on 8 vCPUs (AMD EPYC).", "r²SCAN+rVV10 search for the saddle and its two sides, in VASP, with the learned potential PET-MAD choosing the steps, 5 runs (107 atoms): 1,865 to 14,310 s each on 16 vCPUs (AMD EPYC, Intel Xeon).", "r²SCAN+rVV10 relaxation of the products, in VASP, with the learned potential PET-MAD choosing the steps, 6 runs (107 atoms): 284 to 808 s each on 16 vCPUs (AMD EPYC, Intel Xeon).", "single points in r²SCAN+rVV10, then rev-vdW-DF2, then r²SCAN, then PBE0-D3(BJ), in VASP, 18 runs (2 to 107 atoms): 238 to 5,197 s each on 16 vCPUs (AMD EPYC, Intel Xeon).", "r²SCAN+rVV10 vibrations of the reacting atoms, by finite differences, in VASP, 20 runs (105 to 107 atoms): 922 to 3,470 s each on 16 vCPUs (AMD EPYC, Intel Xeon).", "r²SCAN+rVV10 single points with no spin, opposed spins and as a triplet, in VASP, 10 runs (107 atoms): 1,003 to 4,481 s each on 16 vCPUs (AMD EPYC, Intel Xeon).", "r²SCAN+rVV10 relaxation of the film once the gas is taken out, in VASP, with the learned potential PET-MAD choosing the steps, 6 runs (105 atoms): 339 to 2,627 s each on 16 vCPUs (AMD EPYC, Intel Xeon).", "r²SCAN+rVV10 relaxation and vibrations of the free gas, in VASP (2 atoms): 341 s on 16 vCPUs (Intel Xeon)."]}